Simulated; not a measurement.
{"material": "amorphous Si₈₁Ca₁₉ oxynitride with 38% N", "nominal_atomic_percent": {"Ca": 7.54, "N": 22.93, "O": 37.41, "Si": 32.13}, "how_its_cells_were_made": "The learned potential PET-MAD-S 1.6 cooled 6 melts of about 98 atoms (starting temperature 3800 to 4300 K) at 84 to 95 K/ps, with its pressure corrected to DFT's, to 45% of their starting temperature, and then to 300 K in a few ps. VASP, in r²SCAN+rVV10 without spin, then relaxed each glass's atoms and volume at 0 K. Springs kept the hot anions from pairing. So fast a quench leaves more disorder than a real glass has, and the composition may really crystallise or unmix.", "cell": "Number 3 of 6. One cell's values scatter about the glass's.", "atoms_in_the_cell": {"Ca": 7, "N": 22, "O": 36, "Si": 31}, "structure": {"method": "A learned potential's quench, last relaxed in r²SCAN+rVV10 by our DFT code.", "cubic_cell_side_angstrom": 10.762, "positions_angstrom": {"Ca": [[10.13, 6.13, 9.58], [1.04, 9.27, 1.13], [3.27, 6.2, 5.41], [1.38, 3.19, 10.5], [10.12, 7.22, 5.85], [8.55, 1.7, 5.34], [1.65, 10.23, 4.52]], "N": [[4.17, 9.49, 8.56], [8.45, 10.3, 2.66], [6.91, 9.67, 4.5], [0.76, 5.56, 4.57], [10.58, 10.43, 8.71], [5.97, 8.67, 10.63], [5.43, 3.56, 8.33], [8.07, 7.22, 9.58], [2.95, 9.21, 2.4], [6.97, 3.82, 3.51], [8.67, 1.78, 9.94], [4.0, 0.25, 0.44], [2.07, 10.49, 6.88], [3.1, 6.78, 7.75], [7.02, 5.57, 7.53], [5.36, 5.35, 5.19], [2.99, 3.89, 7.04], [1.14, 2.06, 8.42], [6.63, 1.37, 1.18], [8.26, 10.09, 10.32], [5.88, 0.69, 9.62], [5.66, 5.78, 10.15]], "O": [[4.86, 7.09, 1.79], [1.79, 8.82, 9.23], [0.31, 3.33, 6.17], [4.13, 3.53, 3.51], [8.31, 7.92, 1.35], [10.12, 4.1, 10.59], [4.81, 3.09, 0.15], [5.33, 10.23, 2.61], [6.91, 1.47, 3.63], [5.26, 2.76, 5.68], [9.06, 7.99, 3.92], [7.88, 2.87, 7.0], [1.51, 2.91, 4.0], [6.29, 7.73, 6.16], [9.1, 2.02, 2.35], [1.15, 8.08, 4.65], [9.55, 3.75, 4.28], [10.58, 7.64, 7.88], [2.39, 3.08, 1.54], [2.68, 6.64, 3.06], [3.58, 7.54, 10.34], [1.09, 4.79, 8.31], [3.25, 4.66, 9.65], [8.05, 5.82, 5.16], [7.75, 3.64, 1.05], [9.51, 10.26, 5.32], [7.83, 4.33, 9.36], [3.22, 1.07, 3.06], [4.57, 8.0, 4.26], [4.12, 1.32, 7.47], [0.13, 7.26, 2.29], [10.45, 8.26, 10.41], [10.47, 0.44, 0.61], [8.84, 5.71, 2.67], [0.3, 0.01, 2.91], [4.59, 9.91, 5.94]], "Si": [[3.18, 8.07, 8.83], [9.22, 7.25, 2.47], [3.81, 7.83, 2.8], [5.06, 7.23, 0.18], [8.61, 9.55, 4.22], [3.83, 10.6, 2.12], [7.08, 6.02, 9.17], [2.82, 2.7, 2.99], [3.75, 10.52, 7.21], [8.3, 4.79, 3.9], [5.17, 1.52, 0.23], [7.45, 2.53, 2.31], [7.06, 3.88, 7.85], [5.62, 8.87, 5.21], [1.13, 6.86, 3.59], [7.35, 0.77, 10.45], [8.69, 3.4, 10.54], [6.79, 10.71, 3.08], [4.84, 4.28, 9.8], [1.08, 0.5, 7.93], [5.46, 3.86, 4.43], [7.74, 8.47, 10.63], [0.41, 3.94, 4.63], [9.62, 0.32, 9.97], [2.72, 5.24, 8.19], [6.59, 6.12, 5.97], [0.19, 8.74, 8.97], [5.0, 10.01, 9.97], [4.44, 2.87, 7.08], [9.76, 0.55, 2.18], [1.34, 3.36, 7.4]]}}, "density": {"method": "The volume that VASP's r²SCAN+rVV10 gave after the learned potential's quench.", "known_error": "It was 4% from the measured density (root mean square) in 45 oxide glasses and dense films.", "g_per_cm3": 2.71}, "thermal_conductivity": {"method": "Calculated by the harmonic theory of Allen and Feldman, in r²SCAN+rVV10 without spin, by our plane-wave PAW DFT code. That relaxed the cell's atoms again at its volume, to 0.003 eV/Å, and found its force constants by perturbation theory, at 500 eV and Γ. They were interpolated to 4×4×4 wavevectors, with the long-ranged forces of the Born charges. A mode's diffusivity sums its couplings to the others by the heat flux, and we gave that sum's delta function a Gaussian's standard deviation of 1.6 meV, which is four spacings of the lower half of the modes. The modes have Bose–Einstein statistics, and the structure is frozen at every temperature. Anharmonicity, the long free paths of sound waves, any electrons' heat and a film's interfaces are left out.", "known_error": "It usually reads low, and it failed its check on films. For about 55 bulk oxide glasses at room temperature, it gave a median 0.8 of the measured value, and 0.65 to 1.1 for eight in ten. About a quarter of those were measured as diffusivities, which we multiplied by our own heat capacities. For 19 oxide and nitride films the median was 0.8 too, but that range was 0.5 to 1.6, and it predicted the changes between one laboratory's films no better than assuming none. In–Zn and In–Ga–Zn oxides read 0.45 to 0.75, and no oxide of Hf or Zr could be checked. Other temperatures are nearly unchecked, and the cold values can be much lower still, as Si₃N₄'s was at 100 K.", "at_300_k_w_per_m_k": 0.991, "along_x_y_and_z_at_300_k_w_per_m_k": [0.921, 1.14, 0.907], "by_temperature_w_per_m_k": {"100 K": 0.444, "150 K": 0.653, "200 K": 0.802, "250 K": 0.91, "300 K": 0.991, "400 K": 1.1, "500 K": 1.17, "600 K": 1.21}}, "dielectric_response": {"method": "Perturbation theory in r²SCAN+rVV10 by our DFT code, on a shifted 2×2×2 mesh, with the ions' part from the harmonic modes at Γ. One soft mode can dominate that part in a cell.", "known_error": "These weren't themselves checked against measurements. In 356 oxide cells both constants were a median 2% above those of a method in VASP, whose static constant erred by about 25% against measured oxides. That one was 1.6 to 1.8 times too high for five of nine films with much La or Zr, and only 0.4 to 0.6 of the four highest measured constants, those of Nb₂O₅, SrTa₂O₆, LaLuO₃ and a bismuth borate.", "electronic_dielectric_constant": 2.95, "static_dielectric_constant": 7.75, "mean_born_charges_e": {"Ca": 2.42, "N": -2.14, "O": -1.86, "Si": 3.13}}, "run_times": ["r²SCAN+rVV10 relaxation, perturbation theory with a field and Allen–Feldman sums in our DFT code (96 atoms): 379 s on 16 vCPUs (AMD EPYC)."]}